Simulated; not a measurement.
{"formula": "Pr2BiO2", "space_group": "I4/mmm", "property": "phonon-limited electrical resistivity", "method": {"name": "An attempt at harmonic phonons and their coupling to the electrons by linear response in r²SCAN, without spin–orbit coupling, and then at the Boltzmann equation, whose result our own script scales to the converged plasma energy", "program": "our DFT code", "known_error": "In our tests, several metals that have been made had an imaginary phonon in PBEsol, and of the 48 that didn't, three had one in r²SCAN."}, "notes": ["Our DFT code relaxed the crystal again in r²SCAN, where its volume is the same. Linear response gave its harmonic phonons and their coupling to the electrons, on a mesh that stands for a supercell 11 Å wide. The electrons' smearing of 0.4 eV, with which the phonons were calculated, can hide a weak charge-density wave. For the sums over the Fermi surface, the phonons and their coupling were interpolated onto a much denser mesh.", "The 4f moments of Pr, which would scatter the carriers too, are left out. Spin–orbit coupling is left out, which may matter with Bi.", "The remaining notes are on the crystal's structure and ground state.", "Pr is calculated as trivalent, with its 4f electrons held in the core, so their moment and levels are left out. Its PAW file is pslibrary's, regenerated with an added f projector that was set by agreement with VASP.", "The ground state's values with spin–orbit coupling are our DFT code's without it, plus the changes that VASP finds in r²SCAN, since our DFT code can't add it with our PAW files that hold 4f electrons in the core."], "caution": "Some of these results are doubtful; see the notes after them.", "structure": {"cell": {"a": 4.046, "c": 14.095}, "sites": [["Pr", "4e", 0, 0, 0.3353], ["Bi", "2a", 0, 0, 0], ["O", "4d", 0, 0.5, 0.25]], "relaxed_in": "r²SCAN", "starting_structure": "a calculated one from the Materials Project"}, "values": {"resistivity_300K_microohm_cm": null}, "ground_state": {"method": "r²SCAN", "program": "our DFT code", "energy_above_hull_meV_per_atom": 0, "magnetic_order_without_4f_moments": "none"}, "notes_on_the_results": {"notes": ["No value is given. In r²SCAN it has an imaginary harmonic phonon, of 2.9i meV at q = (0.2, 0.2, 0) in the reciprocal axes of the cell that is given. The crystal may distort, or be held by its atoms' own motion, or the functional may be wrong. A mode this small can also come from too few k-points. In that phonon, Bi has 85% of the atoms' mean square displacement. That displacement is 100% in the plane of a and b. Of the mean square motion between Bi and its nearest neighbours (Pr and Bi), 37% is along the bonds and the rest across them. There were 2 runs, in which the phonons' mesh, the k-points and the Fermi surface's mesh stood for supercells of the following widths. At 11, 33 and 89 Å, some phonons came out imaginary between the calculated wavevectors, and λ was 0.60. At 14, 28 and 113 Å, a calculated phonon was imaginary, at 2.9i meV. The last run that gave numbers is the one at 11, 33 and 89 Å.", "The run's numbers follow all the same. They may be far off.", "By the Boltzmann equation, phonons give a perfect crystal 56.2 μΩ cm at 300 K, as the inverse of its mean conductivity. It is 37.5 in the plane of a and b, and 18645 along c.", "Carriers, in r²SCAN: a plasma energy of 4.28 eV, 0.14 states per eV per atom at the Fermi level, and a root mean square speed of 1.07 × 10⁶ m/s. The plasma energy is a root mean square over directions. It is 5.24 in the plane of a and b, and 0.191 along c.", "Scattering: λ = 0.60, and λ_tr = 0.91 with each collision counted by how much it turns the current. Half of λ_tr comes from phonons under 4.1 meV. The lifetime, by Drude's formula, is 4.76 fs.", "In μΩ cm, the resistivity is 1207 λ_tr over the square of the plasma energy in eV, times 1.00 for how fully 300 K excites the phonons, and times 0.94 for the rest: the current favours the states that scatter least, and the bands change within kT of the Fermi level. With only the temperature and the phonons' excitation changed, as in Ziman's formula, it rises by 0.336% per K at 300 K, and falls to 13.8 μΩ cm at 77 K, where that formula errs high. Half of the resistivity at 77 K comes from phonons under 4.0 meV.", "The mean free path, weighted by the current, is 5.63 nm. A square wire 8 nm wide along a, the best of three directions at right angles, would have 41.5 μΩ cm, if its walls scatter every electron diffusely. Wires in other directions may differ: in our two tests on cubic metals, they gave up to 7% more in NiAl, and about twice as much in ReO₃.", "By Drude's formula, the resistivity is scaled from the plasma energy on the Fermi surface's mesh to the converged one. The mean free path isn't scaled, and its change with the mesh isn't given. With an eighth of the points on the mesh for the Fermi surface, the resistivity comes out 8% lower, and changes by up to 9% along single directions, and the wire's differs by 7%. That is usually mostly the coarser mesh's own error, and no error bar. The full mesh's density of states is within 3% of the converged one. These numbers are from the run at 11, 33 and 89 Å. The phonons were calculated directly at none of the wavevectors that would double the primitive cell, so an instability there could be missed. The usual correction of the interpolated phonons, from a finer mesh of k-points, couldn't be had, so they are interpolated plainly, which can put λ a fifth or more off."]}, "run_times": {"this_property": ["Our DFT code, r²SCAN single point, 2 runs (5 atoms): 6 s (72 k-points) and 9 s (800 k-points) on 4 vCPUs (AMD EPYC).", "Our DFT code, r²SCAN relaxation (5 atoms, 400 k-points, 3 steps): 9 s on 4 vCPUs (AMD EPYC).", "Our DFT code, r²SCAN DFPT electron–phonon coupling with its ground state, Boltzmann resistivity and Eliashberg equations (5 atoms, 243 k-points, 9-point q-mesh, 4,608-point fine k- and q-mesh): 12 min on 16 vCPUs (AMD EPYC).", "Our DFT code, r²SCAN DFPT electron–phonon coupling with its ground state, Boltzmann resistivity and Eliashberg equations, stopped early after an imaginary phonon (5 atoms, 200 k-points, 25-point q-mesh): 88 s on 16 vCPUs (AMD EPYC).", "Together these used 3.5 vCPU-hours."]}}